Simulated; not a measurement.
{"formula": "Ba5BiSbO2", "space_group": "P4/mmm", "property": "Seebeck coefficient against doping and temperature", "of": {"carriers": "holes"}, "method": {"name": "Boltzmann equation at a constant relaxation time, on HSE06's bands with spin–orbit coupling, as our own script fitted them to its levels and r²SCAN's", "program": "The DFT code and BoltzTraP2 26.3.1", "known_error": "In our tests on 16 doped crystals with gaps under 1 eV in r²SCAN, it missed 66 measured coefficients by 20 μV/K in the median, and nine in ten by under 70. Our checks add no k-points between the lines that a note describes, so a value can occasionally be off by several times what they show, above all where many bands cross near an edge, as in a supercell."}, "notes": ["Each mass is that of one parabolic band with as many holes and the same conductivity or Seebeck coefficient. Those are of the holes alone, and count the undoped crystal's own among them.", "The values without an axis are for grains of all orientations side by side.", "While one sign of carrier conducts, the coefficient depends on how the relaxation time changes with energy, and not on its length. The second set of values has scattering in proportion to the density of states, which in doped crystals missed measurements by more, nearly always falling short, and sometimes had the wrong sign.", "Doping only moves the Fermi level in the static crystal's bands, which is crude at 10²¹ per cm³. Phonon drag and polarons are left out, and whether the crystal can be so doped or so heated isn't calculated.", "The remaining notes are on the crystal's structure and ground state.", "The ground state's two gaps alone don't show whether spin–orbit coupling has inverted the bands.", "Without spin–orbit coupling, the gap in r²SCAN+rVV10 of a compound of Pb, Bi or Po can be far wider than the real one, as it is in PbTe and Bi₂Te₃.", "With spin–orbit coupling a gap in r²SCAN+rVV10 is usually too narrow, unless the bands are inverted, so it needn't be nearer the real one than the gap without."], "caution": "Some of these results are doubtful; see the notes after them.", "structure": {"cell": {"a": 5.344, "c": 10.566}, "sites": [["Ba", "1a", 0, 0, 0], ["Ba", "4i", 0, 0.5, 0.2788], ["Bi", "1d", 0.5, 0.5, 0.5], ["Sb", "1c", 0.5, 0.5, 0], ["O", "2g", 0, 0, 0.2408]], "relaxed_in": "r²SCAN+rVV10", "starting_structure": "a calculated one from the Alexandria database"}, "values": {"net_doping_per_cm3": [1e+18, 1e+19, 1e+20, 1e+21], "seebeck_coefficient_microvolt_per_K": {"300 K": [318, 154, 69, 28], "600 K": [446, 270, 129, 52], "900 K": [150, 337, 184, 74]}, "seebeck_coefficient_with_scattering_by_density_of_states_microvolt_per_K": {"300 K": [245, 75, 21, -29], "600 K": [341, 164, 42, -47], "900 K": [44, 219, 76, -37]}, "seebeck_coefficient_by_axis_microvolt_per_K": {"a": {"300 K": [309, 143, 65, 29], "600 K": [437, 256, 123, 54], "900 K": [274, 333, 178, 76]}, "c": {"300 K": [348, 186, 77, 26], "600 K": [468, 301, 141, 48], "900 K": [-7, 345, 194, 70]}}, "conductivity_over_relaxation_time_1e18_per_ohm_m_s": {"300 K": [0.11, 0.96, 7.4, 34], "600 K": [0.086, 0.81, 6.6, 30], "900 K": [0.16, 0.65, 5.3, 26]}, "conductivity_over_relaxation_time_by_axis_1e18_per_ohm_m_s": {"a": {"300 K": [0.13, 1.1, 7.1, 31], "600 K": [0.092, 0.85, 6.3, 28], "900 K": [0.13, 0.64, 5.1, 24]}, "c": {"300 K": [0.07, 0.71, 8.0, 40], "600 K": [0.074, 0.73, 7.1, 35], "900 K": [0.21, 0.65, 5.8, 30]}}, "undoped_seebeck_coefficient_microvolt_per_K": {"300 K": -49, "600 K": -44, "900 K": -53}, "undoped_seebeck_coefficient_with_scattering_by_density_of_states_microvolt_per_K": {"300 K": 44, "600 K": -70, "900 K": -115}, "undoped_seebeck_coefficient_by_axis_microvolt_per_K": {"a": {"300 K": 402, "600 K": 191, "900 K": 104}, "c": {"300 K": -593, "600 K": -286, "900 K": -201}}, "undoped_conductivity_over_relaxation_time_1e18_per_ohm_m_s": {"300 K": 3.2e-05, "600 K": 0.015, "900 K": 0.15}, "undoped_conductivity_over_relaxation_time_by_axis_1e18_per_ohm_m_s": {"a": {"300 K": 2.6e-05, "600 K": 0.011, "900 K": 0.11}, "c": {"300 K": 4.4e-05, "600 K": 0.022, "900 K": 0.23}}, "undoped_carriers_of_each_sign_per_cm3": {"300 K": 140000000000000.0, "600 K": 7.8e+16, "900 K": 9.8e+17}, "fermi_level_below_the_valence_band_top_eV": {"300 K": [-0.03, 0.05, 0.2, 0.46], "600 K": [-0.13, 0.0, 0.17, 0.43], "900 K": [-0.23, -0.09, 0.12, 0.39]}, "conductivity_mass_in_electron_masses": {"300 K": [0.26, 0.29, 0.38, 0.84], "600 K": [0.33, 0.35, 0.43, 0.94], "900 K": [0.44, 0.45, 0.53, 1.1]}, "seebeck_mass_in_electron_masses": {"300 K": [0.25, 0.29, 0.51, 0.92], "600 K": [0.37, 0.4, 0.53, 0.87], "900 K": [0.5, 0.51, 0.6, 0.85]}, "highest_power_factor_over_relaxation_time_1e10_W_per_m_K2_s": {"300 K": 3.6, "600 K": 11, "900 K": 20}, "doping_at_that_power_factor_per_cm3": {"300 K": 8e+19, "600 K": 1e+20, "900 K": 2e+20}, "seebeck_coefficient_at_that_power_factor_microvolt_per_K": {"300 K": 78, "600 K": 113, "900 K": 137}, "with_a_coefficient_of_at_least_100_microvolt_per_K": {"highest_power_factor_over_relaxation_time_1e10_W_per_m_K2_s": {"300 K": 3.3}, "doping_at_that_power_factor_per_cm3": {"300 K": 4e+19}, "seebeck_coefficient_at_that_power_factor_microvolt_per_K": {"300 K": 100}}, "gap_of_these_bands_eV": 0.52}, "ground_state": {"method": "r²SCAN+rVV10", "program": "dft", "energy_above_hull_meV_per_atom": 54, "magnetic_order": "none"}, "notes_on_the_results": {"notes": ["The bands are r²SCAN's, corrected by a fit to HSE06's own levels at 37 k-points. Near the edges the fit misses a point that is left out of it by about 3 meV, on average.", "The bands have a gap of 0.52 eV, against a gap of 0.33 eV in r²SCAN with spin–orbit coupling. HSE06 was made self-consistent on a thin k-mesh, which can widen a narrow gap by about 0.05 eV.", "Within 0.3 eV of their top, the valence bands have maxima at Γ (one valley) and at Γ (one valley, 0.10 eV lower).", "The sums count the calculated bands' states within 1.2 eV of the band edges, with BoltzTraP2's limit on the Fermi function's argument (fd._FD_XMAX) set to 60. For the second set, our script finds the mean squared velocity at each energy in bins of 0.005 meV, on up to eight randomly shifted k-meshes.", "BoltzTraP2 interpolated the bands from 366 k-points that symmetry leaves distinct, and misses further points near the edges by about 1 meV. The crystal's lattice planes lie up to 10.6 Å apart, so each k-point near a band edge was put on a line of 16 across the zone, at right angles to those planes. As a check, the sums were repeated with lines of half as many, and with a Fourier series that is smoother from one line to the next, each time with other random shifts. That changes the given tables of Seebeck coefficients and conductivities by 2% or less, with a coefficient's size taken as at least 86 μV/K and at most 500.", "The undoped crystal's own electrons and holes change the coefficient by 10 μV/K or more up to 10¹⁹ per cm³ at 900 K, and the second set's often at heavier doping and lower temperature too. Those values hang on the gap, and on giving electrons and holes the same relaxation time.", "The undoped values hang on the gap, and the coefficient above all on the assumption that electrons and holes have the same relaxation time. At 300 K the two sets disagree even in its sign, so the bands alone don't settle it. At 300 and 600 K they hold only for a perfect crystal, since a real one's defects can outnumber so few carriers.", "The highest power factor is sought among the dopings of 10¹⁷ to 10²¹ per cm³ that give the coefficient the carriers' own sign, and leave the Fermi level within 0.5 eV of the gap. At 300 K its coefficient is under 100 μV/K in size, so the carriers' own conduction of heat would leave a poor thermoelectric."]}, "run_times": {"this_property": ["r²SCAN single point, 2 runs (9 atoms): 7 s (36 k-points) and 16 s (128 k-points) on 4 vCPUs (AMD EPYC).", "r²SCAN single point with band energies, 2 runs (9 atoms, 64 k-points): 10 s (bands at 3 k-points) and 23 s (bands at 63 k-points) on 4 vCPUs (AMD EPYC).", "r²SCAN+SOC single point with band energies, 5 runs (9 atoms, 64 k-points): from 11 s (bands at 6 k-points) to 23 s (bands at 37 k-points) on 16 vCPUs (Intel Xeon), summing to 94 s.", "Gaussian-process model of a hybrid's correction to the bands, 3 runs: 1 s each on 4 vCPUs (AMD EPYC), summing to 3 s.", "HSE06+SOC single point with band energies, 2 runs (9 atoms, 18 k-points, light settings): 2.4 min (bands at 13 k-points) and 3.4 min (bands at 18 k-points) on 16 vCPUs (Intel Xeon).", "r²SCAN+SOC single point with band energies, 3 runs (9 atoms, 64 k-points, bands at 102 k-points): 80 s to 2.5 min each on 16 vCPUs (Intel Xeon), summing to 5.3 min.", "BoltzTraP2, band interpolation and Boltzmann transport, 3 runs (9 atoms, 8 bands): from 7 s to 13 s (both of those: 366 irreducible k-points) on 4 vCPUs (AMD EPYC), summing to 29 s.", "BoltzTraP2, band interpolation and search for valleys (9 atoms, 8 bands, 66 irreducible k-points): 4 s on 4 vCPUs (AMD EPYC).", "Together these used 3.5 vCPU-hours."]}}